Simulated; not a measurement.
{"formula": "Y2MgRhO6", "space_group": "R3", "property": "a calculation that gave no result", "of": {"calculation": "magnetocrystalline anisotropy", "settings": {"functional": "r2SCAN", "self-consistent": false}}, "method": {"name": "magnetocrystalline anisotropy, for the crystal as relaxed in r²SCAN", "program": "dft"}, "notes": ["The remaining notes are on the crystal's structure and ground state.", "r²SCAN can choose the wrong magnetic order, or give one to a crystal that really has none."], "caution": "The crystal's structure or ground state is in some doubt; see the notes after the results.", "structure": {"cell": {"a": 5.472, "c": 13.603}, "sites": [["Y", "3a", 0, 0, 0], ["Y", "3a", 0, 0, 0.4973], ["Mg", "3a", 0, 0, 0.2258], ["Rh", "3a", 0, 0, 0.7194], ["O", "9b", 0.0691, 0.3427, 0.7951], ["O", "9b", 0.0729, 0.7189, 0.2966]], "relaxed_in": "r²SCAN", "starting_structure": "a calculated one from the Alexandria database"}, "ground_state": {"method": "r²SCAN", "program": "dft", "energy_above_hull_meV_per_atom": 84, "magnetic_order": "antiferromagnetic"}, "notes_on_the_results": {"notes": ["The anisotropy is not settled, since second variation couldn't be solved, and self-consistent runs alone aren't made for an order of so low a symmetry. The finest k-mesh has 75 points, with a smearing of 0.05 eV.", "The remaining notes are on the crystal's structure and ground state.", "Another structure of this formula, one built by analogy with a form of La₂MgRhO₆, in space group P2_1/c, lies 63 meV per atom below the crystal.", "In its magnetic order, a distortion strains the crystal by up to 1.2% and shifts atoms by up to 0.03 Å, which is averaged out in the structure that is given.", "Without a U, the gap in r²SCAN of a compound with moments on an open d shell can be several times too narrow.", "The ground state leaves out spin–orbit coupling, which is strong on Rh, and can change or remove the moments, and with them the order and any gap."]}, "run_times": {"this_calculation": ["r²SCAN single point with force-theorem magnetic anisotropy, stopped by an error (20 atoms, 75 k-points, spin-polarised): 3.2 min on 16 vCPUs (Intel Xeon).", "r²SCAN single point (20 atoms, 75 k-points, spin-polarised): 37 s on 16 vCPUs (AMD EPYC).", "pymatgen, Ewald sums of magnetic dipoles: 1 s on 4 vCPUs (AMD EPYC).", "Together these used 62 vCPU-minutes."]}}